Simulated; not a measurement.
{"formula": "BaCF", "space_group": "C2/m", "property": "elastic stiffness", "method": {"name": "r²SCAN, from the stresses under strains of about 1% with the atoms relaxed, at 0 K", "program": "dft", "known_error": "In our tests of r²SCAN on semiconductors and insulators without moments, the bulk modulus was typically 6% from the measured one (167 crystals), and the shear modulus 4%, mostly too high (57)."}, "notes": ["The constants are the independent ones, in Voigt's notation, with x along a and y in the plane of a and b.", "The first three moduli are a polycrystal's, as Hill's means of Reuss's and Voigt's bounds, and they give the sound speeds and the Debye temperature. The hydrostatic bulk modulus is a single crystal's, in the limit of zero pressure. The minimum conductivity is Cahill's estimate of what vibrations alone would carry in the same solid fully disordered, at high temperature, and isn't the crystal's.", "An elastically stable crystal can still have unstable vibrations.", "The remaining notes are on the crystal's structure and ground state.", "The gap in r²SCAN is typically 20 to 30% too narrow, by our tests."], "caution": "Some of these results are doubtful; see the notes after them.", "values": {"bulk_modulus_GPa": 47.8, "shear_modulus_GPa": 13.3, "young_modulus_GPa": 36.6, "poisson_ratio": 0.37, "elastically_stable": true, "elastic_constants_GPa": {"C11": 80.9, "C12": 35.0, "C13": 40.9, "C22": 74.9, "C23": 28.9, "C33": 73.0, "C44": 6.5, "C55": 24.0, "C66": 21.5, "C15": -7.7, "C25": -1.8, "C35": -8.2, "C46": 9.0}, "density_g_per_cm3": 4.33, "hydrostatic_bulk_modulus_GPa": 46.9, "bulk_modulus_bounds_GPa": [46.9, 48.7], "shear_modulus_bounds_GPa": [8.0, 18.7], "universal_anisotropy_index": 6.7, "bulk_over_shear_modulus": 3.59, "young_moduli_along_x_y_z_GPa": [51.9, 57.1, 49.3], "linear_compressibilities_along_x_y_z_per_TPa": [5.32, 7.83, 8.19], "longitudinal_sound_speed_km_per_s": 3.89, "transverse_sound_speed_km_per_s": 1.75, "mean_sound_speed_km_per_s": 1.98, "debye_temperature_K": 212, "minimum_lattice_thermal_conductivity_W_per_m_K": 0.53}, "structure": {"cell": {"a": 7.715, "b": 4.382, "c": 7.659, "beta": 94.78}, "sites": [["Ba", "4i", 0.1488, 0, 0.2665], ["C", "4i", 0.4602, 0, 0.068], ["F", "4i", 0.176, 0, 0.6139]], "relaxed_in": "r²SCAN", "starting_structure": "a calculated one from the Alexandria database"}, "ground_state": {"method": "r²SCAN", "program": "dft", "energy_above_hull_meV_per_atom": 28, "magnetic_order": "none"}, "notes_on_the_results": {"notes": ["The crystal is so anisotropic that its polycrystal's shear modulus, and what follows from that, is only a rough guide."]}, "run_times": {"this_property": ["r²SCAN relaxation in a fixed cell for the elastic constants, 5 runs (6 atoms, 147 k-points): from 8 s (2 steps) to 19 s (4 steps) on 4 vCPUs (AMD EPYC), summing to 78 s.", "r²SCAN relaxation in a fixed cell for the elastic constants, 4 runs (6 atoms, 147 k-points): from 9 s (5 steps) to 14 s (6 steps) on 16 vCPUs (AMD EPYC), summing to 43 s.", "Together these used 17 vCPU-minutes."]}}